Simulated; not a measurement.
{"formula": "La3NiGa2", "space_group": "Pnma", "property": "Bader charges", "method": {"name": "r²SCAN, with Bader's analysis of the density", "program": "our DFT code", "known_error": "In our tests on over 100 crystals, our DFT code's and VASP's mean charges of an element differed by 0.01 e in the median, and by about 0.3 e at most, in perchlorates, where our DFT code's match a calculation with all the electrons."}, "notes": ["Sites are numbered by element in the order of the structure's list, and are given only where an element's atoms differ by 0.05 e or more.", "A Bader charge is not an oxidation state: in a salt it's usually smaller, and in an alloy it also counts how the atoms share the space.", "Our own script averages the atoms' charges, and gives any maximum of the density on a bond between two like atoms of a non-metal or metalloid to those atoms.", "Electrons between the atoms, as in an electride, count as an atom's unless the density has a maximum there."], "structure": {"cell": {"a": 12.319, "b": 4.345, "c": 11.907}, "sites": [["La", "4c", 0.0468, 0.25, 0.1287], ["La", "4c", 0.234, 0.25, 0.7953], ["La", "4c", 0.3835, 0.25, 0.0514], ["Ni", "4c", 0.1276, 0.25, 0.3736], ["Ga", "4c", 0.3026, 0.25, 0.4936], ["Ga", "4c", 0.4817, 0.25, 0.8125]], "relaxed_in": "r²SCAN", "starting_structure": "a calculated one from the Alexandria database"}, "values": {"mean_charges_e": {"La": 1.19, "Ni": -0.95, "Ga": -1.31}, "charges_of_unlike_sites_e": {"La1": 1.24, "La2": 1.16, "La3": 1.17, "Ga1": -1.42, "Ga2": -1.2}, "mean_basin_volumes_Å3": {"La": 26.6, "Ni": 19.6, "Ga": 30.0}}, "ground_state": {"method": "r²SCAN", "program": "our DFT code", "energy_above_hull_meV_per_atom": 23, "magnetic_order": "none"}, "run_times": {"this_property": ["Our DFT code, r²SCAN single point with Bader charges (24 atoms, 144 k-points): 54 s on 16 vCPUs (Intel Xeon)."]}}